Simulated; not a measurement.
{"fragment": "F", "formula": "F", "face": "IrSi(011)", "about": "Part of a network of reactions for the thermal atomic layer deposition of IrSi on itself. The slab was cut from the crystal at rev-vdW-DF2's lattice (a = 5.556, b = 3.295, c = 6.265 Å), and is 7.4 Å thick, with its lowest 50% of atoms held and Si outermost. In rev-vdW-DF2 it had the lowest surface energy, by only 1 to 3%, of 38 endings of 9 low-index faces that aren't polar, each in its smallest cell, at chemical potentials midway between those of the film's equilibria with its two neighbouring solids. In rev-vdW-DF2's tests of this slab with Cl, CO and an adatom, a finer k-mesh than the energies' moved an energy of adsorption by up to 0.03 eV (1.6%), and more held layers by 0.07 eV (4.1%), where the percentages are of those energies' mean size.", "method": "Plane-wave PAW DFT. rev-vdW-DF2 made the structures and vibrations, from starts that learned potentials proposed, and r²SCAN+rVV10, optB88-vdW and RPBE are single points on those structures. optB88-vdW is close kin to rev-vdW-DF2, so their agreement shows little, and RPBE has no dispersion, so it binds large fragments too weakly. A star marks what is adsorbed. Each fragment is alone in its cell on a clean face, where a film that grows is crowded and rough. Energies are electronic, with no zero-point energy unless they say so. The slab is Ir48Si48, with its lowest 48 atoms held, in a cell of 1.57 nm² by 22.5 Å, with a dipole correction. Its k-mesh is 2×2 shifted for structures and 2×2 shifted for energies, which are extrapolated from a Gaussian smearing of 0.2 eV. Each energy had a search for lower electronic states. rev-vdW-DF2's also tested for a magnet, and the other methods have spin only where it found one. Free molecules and solids were relaxed in rev-vdW-DF2 too, in cells and meshes of their own, and each method has one cutoff for them and the slab. Atoms count as bonded within 1.22 times the sum of their covalent radii plus 0.1 Å, and hollows of different stacking aren't told apart. Wavenumbers are with the slab held still, so by the reduced mass the stretch of a bond to one of its atoms is too low, by up to about half where that atom is much the lighter.", "search": "The learned potential PET-MAD relaxed 32 starts, which were made by docking it at random sites. Another learned potential relaxed 48 more starts. DFT relaxed 2 of the proposed structures.", "known_errors": ["Against 9 binding energies of H, O and small molecules on Ru, Rh and Ir, derived from measurements, the mean absolute error was 0.33 eV (29% of the mean size) in rev-vdW-DF2, 0.49 (43%) in r²SCAN+rVV10, 0.33 (29%) in optB88-vdW and 0.29 (25%) in RPBE. In rev-vdW-DF2, all of them were too strong. RPBE's error is mostly that of NH₃ and two alkanes, which it binds too weakly or not at all. In rev-vdW-DF2, 7 differences between them of over 0.2 eV (0.61 on average) were 25% off, and 100% had the right sign. So rev-vdW-DF2 missed our pass mark (0.2 eV and 25%, with differences under 50% off and 85% right in sign). Trends between faces are barely tested. No measured case had a halogen, a precursor or a large ligand, or was on Mo or a compound.", "A random 75 early fragments were searched again, about three times as hard and from another seed. In rev-vdW-DF2 that found a state over 0.1 eV lower (3% of a mean formation energy) in 6 of them, by at most 0.8 eV. The larger ones among them had had about 50 to 65 starts on PET-MAD, where later ones have 112."], "adsorption_energy_eV": {"reaction": "F(g) → F*", "unpaired_electrons_in_the_gas": 1, "rev-vdW-DF2": -5.52, "r²SCAN+rVV10": -5.49, "optB88-vdW": -5.48, "RPBE": -5.1, "range": "0.42 eV, 8% of their mean size (0.04 eV without RPBE)", "signs": "agree"}, "formation_energy_eV": {"reaction": "HF(g) → F* + 0.5 H2(g)", "rev-vdW-DF2": -1.63, "r²SCAN+rVV10": -1.82, "optB88-vdW": -1.69, "RPBE": -1.42, "range": "0.40 eV, 24% of their mean size (0.19 eV without RPBE)", "signs": "agree"}, "desorption": {"about": "Whole, by detailed balance with an ideal gas, assuming that every collision sticks with no barrier, on 15 sites a nm². It may react sooner. The adsorbate's atoms vibrate harmonically on a rigid slab, with imaginary modes and those under 50 cm⁻¹ raised to that, which understates the entropy of what is loosely bound.", "°C": [200, 300, 400], "rev-vdW-DF2_zero_point_change_on_adsorbing_eV": 0.06, "free_energy_of_adsorption_at_10_Pa_eV": {"rev-vdW-DF2": [-4.49, -4.28, -4.07], "r²SCAN+rVV10": [-4.46, -4.25, -4.04], "optB88-vdW": [-4.45, -4.24, -4.04], "RPBE": [-4.07, -3.86, -3.65]}, "log10_rate_constant_per_s": {"rev-vdW-DF2": [-43.6, -33.4, -26.3], "r²SCAN+rVV10": [-43.3, -33.2, -26.1], "optB88-vdW": [-43.2, -33.1, -26.0], "RPBE": [-39.1, -29.7, -23.2], "range": [4.5, 3.7, 3.1], "range_without_RPBE": [0.4, 0.3, 0.3]}}, "in_rev-vdW-DF2": {"bonded": "F to 1 Si", "bonds_to_the_slab_Å": {"F1–Si(s)": [1.62]}, "bader_charge_e": -0.86, "work_function_eV": {"clean": 4.95, "with_it": 5.18}, "largest_move_of_a_slab_atom_Å": 0.19, "wavenumbers_cm-1": "130 155 627", "poses_and_their_eV_above_it_on_the_structures_mesh": [["F to 1 Si", 0.0], ["F to 1 Ir", 2.17]], "structure_Å": "F1 0.00 0.00 1.80; Si(s) -0.16 0.04 0.19"}, "run_times": ["a search for a fragment's poses with the learned potential PET-MAD (97 atoms): 74 s on 16 vCPUs (AMD EPYC).", "relaxations with a learned potential, and not DFT (97 atoms): 4 s on one shared H100.", "rev-vdW-DF2 relaxation of a slab, 3 runs (96 to 97 atoms): 55 to 132 s each on 16 vCPUs (AMD EPYC, Intel Xeon).", "rev-vdW-DF2 single point on a slab, with a search for lower electronic states, 3 runs (96 to 97 atoms): 24 to 282 s each on 16 vCPUs (AMD EPYC).", "r²SCAN+rVV10 single point on a slab, with a search for lower electronic states, 2 runs (96 to 97 atoms): 117 to 126 s each on 16 vCPUs (AMD EPYC).", "optB88-vdW single point on a slab, with a search for lower electronic states, 2 runs (96 to 97 atoms): 24 to 28 s each on 16 vCPUs (AMD EPYC).", "RPBE single point on a slab, with a search for lower electronic states, 2 runs (96 to 97 atoms): 22 s each on 16 vCPUs (AMD EPYC).", "rev-vdW-DF2 force constants of an adsorbate by finite differences in the DFT code (97 atoms): 137 s on 16 vCPUs (Intel Xeon)."]}